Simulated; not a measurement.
{"formula": "Ni(UO2)2(AsO4)2·12H2O", "space_group": "P-1", "property": "band gap", "method": {"name": "HSE06, without phonons or spin–orbit coupling, but for the values that name the coupling", "program": "dft", "known_error": "In our tests on 44 magnetic insulators of 3d metals, HSE06 missed the measured gap, mostly an edge of absorption, by 0.7 eV on average, and was usually too wide."}, "notes": ["Excitations within a partly filled d shell can absorb light far below this gap.", "That is with the moments along c, and is only an estimate, since a magnet's band edges may be other states in the two methods.", "Coordinates of k are in the reciprocal axes of the conventional cell.", "The remaining notes are on the crystal's structure and ground state.", "r²SCAN+U+rVV10 can choose the wrong magnetic order, or give one to a crystal that really has none."], "caution": "The crystal's structure or ground state is in some doubt; see the notes after the results.", "structure": {"cell": {"a": 7.046, "b": 7.05, "c": 11.045, "alpha": 82.41, "beta": 81.6, "gamma": 89.02}, "sites": [["Ni", "1a", 0, 0, 0], ["U", "2i", 0.2296, 0.7284, 0.5813], ["H", "2i", 0.0705, 0.7422, 0.1822], ["H", "2i", 0.0574, 0.1061, 0.7472], ["H", "2i", 0.1754, 0.4521, 0.2682], ["H", "2i", 0.1886, 0.4449, 0.1278], ["H", "2i", 0.183, 0.7415, 0.8981], ["H", "2i", 0.272, 0.1448, 0.0944], ["H", "2i", 0.2697, 0.2524, 0.9608], ["H", "2i", 0.346, 0.8717, 0.9123], ["H", "2i", 0.3831, 0.3446, 0.7535], ["H", "2i", 0.4433, 0.6198, 0.1769], ["H", "2i", 0.4342, 0.0994, 0.2619], ["H", "2i", 0.4659, 0.9187, 0.1907], ["As", "2i", 0.2563, 0.2451, 0.5025], ["O", "2i", 0.0184, 0.15, 0.827], ["O", "2i", 0.0897, 0.3267, 0.4132], ["O", "2i", 0.1832, 0.6847, 0.7468], ["O", "2i", 0.1852, 0.2075, 0.0384], ["O", "2i", 0.1751, 0.0458, 0.5962], ["O", "2i", 0.2151, 0.5271, 0.1875], ["O", "2i", 0.2226, 0.8191, 0.9568], ["O", "2i", 0.2983, 0.4095, 0.593], ["O", "2i", 0.2701, 0.7676, 0.4164], ["O", "2i", 0.4415, 0.0581, 0.1804], ["O", "2i", 0.4398, 0.303, 0.8278], ["O", "2i", 0.4563, 0.2042, 0.4057]], "relaxed_in": "r²SCAN+U+rVV10 (U = 2.4 eV on Ni)", "starting_structure": "a calculated one from the Materials Project"}, "values": {"band_gap_eV": 4.22, "gap_type": "direct", "valence_top_at": "zone-boundary point k = (0, 0, 0.5)", "conduction_bottom_at": "zone-boundary point k = (0, 0, 0.5)", "least_direct_gap_eV": 4.22, "band_gap_with_spin_orbit_eV": 4.07, "sizes_of_the_largest_moments_within_atomic_spheres_μB": {"Ni": 1.75}}, "ground_state": {"method": "r²SCAN+U+rVV10", "program": "dft", "energy_above_hull_meV_per_atom": 0, "band_gap_eV": 2.4, "band_gap_with_spin_orbit_eV": 2.25, "magnetic_order": "ferromagnetic", "kind_of_order_is_decided_in_this_method": false}, "notes_on_the_results": {"notes": ["Both edges belong to the minority spin.", "The valence bands are as high at the zone-boundary point k = (0, 0.5, 0), to within 0.01 eV.", "A uranyl group also absorbs light from about 2.5 eV (Skrodzki et al., 2018, Sci. Rep. 8, 11629), by an excitation within the group, which a band gap leaves out.", "The gap with spin–orbit coupling is HSE06's, less the 0.15 eV that the coupling takes from the gap in r²SCAN+U+rVV10 on this structure.", "The remaining notes are on the crystal's structure and ground state.", "The magnetic order is undecided, since the lowest states are too close to rank with confidence. The spins lie 7.0 Å or more apart and hardly couple, so they would be paramagnetic at all but the lowest temperatures."]}, "run_times": {"this_property": ["HSE06 single point with band energies (53 atoms, 18 k-points, bands at 6 k-points, spin-polarised): 8.5 min on 32 vCPUs (AMD EPYC)."]}}